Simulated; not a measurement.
{"material": "amorphous Hf₀.₆Zr₀.₄O₂ on 4H-SiC", "family": "amorphous insulators on GaN and silicon carbide", "design": {"channel": "4H-SiC", "host": "Hf", "guest": "Zr", "share": 0.4, "nitrogen": 0}, "what": "one cell of amorphous Hf₀.₆Zr₀.₄O₂", "formula": "Hf20Zr13O66", "method": "Quenched from the melt with the learned potential PET-MAD, which also gave the vibrations, and relaxed with its cell in r²SCAN (our DFT code). The gap with vibrations is from one snapshot, so its difference from the gap at rest is noisy. A gap is at Γ. It passes over one filled level for every 20 anions, and up to as many empty ones that are spread over fewer than ten atoms. The optical permittivity is from r²SCAN in VASP.", "check_against_measurements": {"summary": "Barriers for holes were compared with 18 photoemission values from three groups, mostly of simple oxides on GaN. A change of insulator within one group's values was 0.63 eV off, against 1.03 eV for predicting no change, but among the metal oxides alone it was hardly better than predicting no change. Barriers for electrons failed the same check (1.6 eV off, no better than no change), and oxynitrides, the interface's own dipole and the other properties are unchecked.", "properties": {"barrier for holes": {"bar": "missed, with an error in a change of 0.63 eV, where 0.5 was allowed and predicting no change gives 1.03", "least_change_taken_as_resolved": "0.65 eV"}}, "failed": {"barrier for electrons": "an error in a change of 1.63 eV, against a bar of 0.50 and 1.60 for predicting no change"}}, "known_limit": "Against 12 measured cases on GaN and SiC, ten of this method's conduction edges were within about 0.8 eV, as often high as low. MgO's was about 3 eV too low, and that of an oxide of Al and Ti 1.5 eV too high. So a change in the barrier for electrons between insulators was no better than predicting none.", "caveats": ["By our own rule, a cell is partly crystallised if its cations' strongest Bragg peak is over half a perfect crystal's. Glassy ones have 0.15 to 0.4 of it, and some lie between.", "The hybrid's gaps of these glasses can miss those of real films by about 2 eV either way. Silica's is 9.9 eV against a measured 8.9 (Afanas'ev and Stesmans, 2000), and MgO's barriers on GaN are 2.3 eV for holes and 0.1 for electrons, against a measured 1.2 and 2.8 (Supardan and colleagues, 2019)."], "quench_ps": 13.8, "partly_crystallised": false, "density_g_cm3": 7.481, "optical_permittivity_zz": 4.237, "gap_ev": {"r2scan": 4.429, "hse06": 5.525, "dielectric_dependent_pbe0": 6.158, "dielectric_dependent_pbe0_with_vibrations": 5.908}, "cations": {"Hf": {"anions_around": 6.25, "median_bond_angstrom": 2.094}, "Zr": {"anions_around": 6.538, "median_bond_angstrom": 2.115}}, "largest_force_left_ev_angstrom": 0.045, "structure_from_learned_potential": {"lattice_angstrom": [[10.911, 0.0, 0.0], [0.0, 10.911, 0.0], [0.0, 0.0, 10.911]], "sites_fractional": [["O", 0.3499, 0.8684, 0.168], ["Zr", 0.4086, 0.0135, 0.0636], ["O", 0.3848, 0.6813, 0.3738], ["O", 0.5078, 0.4469, 0.0053], ["Hf", 0.355, 0.4986, 0.4085], ["Zr", 0.6356, 0.3036, 0.3913], ["O", 0.7485, 0.3587, 0.5438], ["Zr", 0.4894, 0.7853, 0.266], ["O", 0.7181, 0.125, 0.3853], ["O", 0.5798, 0.9562, 0.1584], ["Hf", 0.3484, 0.2629, 0.2233], ["O", 0.4606, 0.1149, 0.843], ["O", 0.2595, 0.0392, 0.9429], ["O", 0.9264, 0.6722, 0.2544], ["O", 0.9115, 0.665, 0.8624], ["Hf", 0.0176, 0.7602, 0.1136], ["Hf", 0.7544, 0.9758, 0.088], ["Hf", 0.8951, 0.0894, 0.3447], ["O", 0.9644, 0.2571, 0.3349], ["Hf", 0.9478, 0.5047, 0.9515], ["O", 0.2025, 0.099, 0.6025], ["O", 0.3449, 0.9378, 0.7111], ["O", 0.2634, 0.3205, 0.3829], ["Hf", 0.7923, 0.769, 0.3339], ["O", 0.1797, 0.5329, 0.3398], ["O", 0.6768, 0.3652, 0.2178], ["O", 0.0378, 0.913, 0.7207], ["O", 0.2853, 0.0881, 0.202], ["O", 0.84, 0.8085, 0.0527], ["O", 0.0711, 0.5827, 0.0723], ["O", 0.8221, 0.1396, 0.1488], ["O", 0.833, 0.9333, 0.2549], ["Hf", 0.2598, 0.5403, 0.1275], ["O", 0.4903, 0.6866, 0.5785], ["O", 0.9594, 0.5061, 0.4322], ["O", 0.0998, 0.149, 0.8241], ["O", 0.4519, 0.2012, 0.0726], ["O", 0.7663, 0.6621, 0.4839], ["O", 0.2315, 0.6884, 0.7137], ["Zr", 0.0828, 0.9798, 0.5421], ["Hf", 0.6063, 0.5279, 0.1336], ["Hf", 0.5559, 0.0395, 0.4384], ["Hf", 0.2782, 0.1217, 0.7703], ["O", 0.6478, 0.6764, 0.2451], ["O", 0.1901, 0.831, 0.4817], ["O", 0.5325, 0.4445, 0.4609], ["Zr", 0.0808, 0.3649, 0.4186], ["O", 0.8981, 0.016, 0.9171], ["Hf", 0.7467, 0.7588, 0.8881], ["Zr", 0.6918, 0.2423, 0.6885], ["O", 0.3364, 0.4819, 0.5955], ["O", 0.9099, 0.0488, 0.5401], ["O", 0.6943, 0.5892, 0.6806], ["O", 0.5719, 0.1827, 0.5561], ["O", 0.3171, 0.3091, 0.8117], ["O", 0.6331, 0.6557, 0.9879], ["O", 0.7889, 0.486, 0.0514], ["Zr", 0.0495, 0.6765, 0.4075], ["Hf", 0.216, 0.9312, 0.2835], ["O", 0.9998, 0.6455, 0.6119], ["O", 0.0967, 0.4724, 0.8327], ["O", 0.8733, 0.4386, 0.7648], ["Hf", 0.6595, 0.7642, 0.5968], ["O", 0.8704, 0.1983, 0.7264], ["O", 0.2878, 0.5892, 0.9535], ["O", 0.4359, 0.8706, 0.9392], ["O", 0.9466, 0.8226, 0.4405], ["Hf", 0.0618, 0.7341, 0.7604], ["Zr", 0.2701, 0.5044, 0.7717], ["O", 0.4227, 0.4498, 0.24], ["O", 0.0625, 0.3479, 0.5997], ["O", 0.1448, 0.7586, 0.2518], ["O", 0.7942, 0.8357, 0.7115], ["O", 0.6862, 0.059, 0.7267], ["Zr", 0.8561, 0.5198, 0.5958], ["O", 0.5409, 0.9233, 0.5964], ["Hf", 0.4873, 0.2957, 0.9126], ["O", 0.5614, 0.3573, 0.7444], ["Zr", 0.4554, 0.6858, 0.9343], ["O", 0.6344, 0.8589, 0.4047], ["O", 0.0923, 0.8079, 0.938], ["O", 0.492, 0.1918, 0.3346], ["O", 0.0768, 0.9475, 0.1298], ["O", 0.4456, 0.562, 0.7928], ["Zr", 0.3617, 0.8231, 0.5672], ["Hf", 0.5329, 0.5077, 0.6402], ["Zr", 0.5346, 0.9536, 0.7882], ["Hf", 0.0116, 0.3052, 0.77], ["O", 0.0815, 0.034, 0.3639], ["Hf", 0.8635, 0.0114, 0.7339], ["O", 0.6741, 0.2469, 0.9254], ["O", 0.5801, 0.7678, 0.7845], ["O", 0.6744, 0.9278, 0.9268], ["O", 0.237, 0.3675, 0.1139], ["O", 0.4398, 0.6519, 0.1263], ["Hf", 0.7837, 0.2948, 0.0581], ["O", 0.9433, 0.3181, 0.9661], ["Zr", 0.0806, 0.992, 0.9529], ["O", 0.3938, 0.9334, 0.4002]]}, "structure_after_r2scan": {"lattice_angstrom": [[10.872, -0.248, -0.246], [-0.248, 10.905, 0.089], [-0.246, 0.089, 10.892]], "sites_fractional": [["O", 0.3435, 0.8693, 0.1655], ["Zr", 0.4094, 0.0118, 0.0609], ["O", 0.3841, 0.6761, 0.3514], ["O", 0.4959, 0.4464, 0.0055], ["Hf", 0.3596, 0.4977, 0.3999], ["Zr", 0.6351, 0.3073, 0.394], ["O", 0.7487, 0.3705, 0.5454], ["Zr", 0.4885, 0.7856, 0.2547], ["O", 0.7177, 0.1298, 0.3775], ["O", 0.5833, 0.9583, 0.1482], ["Hf", 0.3427, 0.2617, 0.2156], ["O", 0.4595, 0.1172, 0.8401], ["O", 0.2591, 0.0298, 0.9354], ["O", 0.9204, 0.6671, 0.2624], ["O", 0.9076, 0.6646, 0.8561], ["Hf", 0.0176, 0.7546, 0.1218], ["Hf", 0.7632, 0.9729, 0.0823], ["Hf", 0.8944, 0.0933, 0.3453], ["O", 0.972, 0.2596, 0.3598], ["Hf", 0.9452, 0.5092, 0.9526], ["O", 0.1875, 0.0981, 0.602], ["O", 0.3466, 0.9442, 0.7047], ["O", 0.2584, 0.3231, 0.3701], ["Hf", 0.7917, 0.7674, 0.3364], ["O", 0.175, 0.5346, 0.3832], ["O", 0.6783, 0.3683, 0.2172], ["O", 0.0413, 0.9064, 0.7331], ["O", 0.2814, 0.0868, 0.196], ["O", 0.8424, 0.8045, 0.0487], ["O", 0.076, 0.58, 0.0791], ["O", 0.8325, 0.1398, 0.1512], ["O", 0.8328, 0.9307, 0.2549], ["Hf", 0.2685, 0.5347, 0.1033], ["O", 0.484, 0.6828, 0.5678], ["O", 0.9585, 0.4982, 0.4574], ["O", 0.0971, 0.1482, 0.8291], ["O", 0.4484, 0.2018, 0.0704], ["O", 0.7569, 0.6613, 0.4871], ["O", 0.2446, 0.6927, 0.706], ["Zr", 0.0724, 0.9635, 0.5405], ["Hf", 0.6084, 0.5303, 0.1264], ["Hf", 0.5573, 0.0408, 0.4363], ["Hf", 0.2725, 0.1197, 0.7666], ["O", 0.6458, 0.6788, 0.2375], ["O", 0.1885, 0.8268, 0.4863], ["O", 0.5333, 0.4437, 0.4609], ["Zr", 0.0929, 0.3677, 0.4494], ["O", 0.899, 0.018, 0.9187], ["Hf", 0.7451, 0.7551, 0.8799], ["Zr", 0.7045, 0.2546, 0.6935], ["O", 0.339, 0.4718, 0.5861], ["O", 0.9048, 0.0375, 0.538], ["O", 0.6912, 0.6012, 0.6922], ["O", 0.5862, 0.1847, 0.5538], ["O", 0.3145, 0.3073, 0.8101], ["O", 0.629, 0.6515, 0.9762], ["O", 0.7897, 0.4908, 0.05], ["Zr", 0.0487, 0.6705, 0.4174], ["Hf", 0.2172, 0.9332, 0.2873], ["O", 0.0001, 0.6552, 0.6208], ["O", 0.0885, 0.4919, 0.833], ["O", 0.8617, 0.4254, 0.7649], ["Hf", 0.6518, 0.7691, 0.5905], ["O", 0.8855, 0.2025, 0.7056], ["O", 0.2834, 0.586, 0.9335], ["O", 0.4378, 0.873, 0.9354], ["O", 0.9466, 0.818, 0.4471], ["Hf", 0.0786, 0.7271, 0.7737], ["Zr", 0.2614, 0.489, 0.7516], ["O", 0.4202, 0.452, 0.2321], ["O", 0.1095, 0.3627, 0.6383], ["O", 0.1408, 0.7583, 0.2644], ["O", 0.7852, 0.8457, 0.709], ["O", 0.694, 0.0717, 0.7386], ["Zr", 0.8495, 0.5323, 0.6059], ["O", 0.5439, 0.9277, 0.5951], ["Hf", 0.4882, 0.2962, 0.9108], ["O", 0.5666, 0.3561, 0.7447], ["Zr", 0.4511, 0.6884, 0.9177], ["O", 0.6338, 0.8591, 0.4025], ["O", 0.0973, 0.7977, 0.9493], ["O", 0.4875, 0.1937, 0.3355], ["O", 0.0744, 0.9415, 0.1302], ["O", 0.4397, 0.5506, 0.7862], ["Zr", 0.3575, 0.8198, 0.5751], ["Hf", 0.5308, 0.5062, 0.6415], ["Zr", 0.5382, 0.9608, 0.7879], ["Hf", 0.0151, 0.3071, 0.7883], ["O", 0.0784, 0.0269, 0.3639], ["Hf", 0.8672, 0.0169, 0.7321], ["O", 0.6747, 0.2501, 0.9378], ["O", 0.5661, 0.7716, 0.7756], ["O", 0.6763, 0.9205, 0.9235], ["O", 0.236, 0.3615, 0.0952], ["O", 0.4387, 0.6563, 0.1093], ["Hf", 0.7857, 0.299, 0.0716], ["O", 0.944, 0.3235, 0.9732], ["Zr", 0.0806, 0.9839, 0.9521], ["O", 0.3908, 0.9332, 0.3994]]}, "run_times": ["r²SCAN and HSE06 on the channel's crystal in our DFT code (8 atoms): 8 s on 16 vCPUs (Intel Xeon).", "melt, quench and vibrations of the glass with PET-MAD, 6 runs (99 atoms): 1,323 to 3,395 s each on 4 vCPUs (AMD EPYC, Intel Xeon).", "r²SCAN relaxation of the glass in our DFT code, 6 runs (99 atoms): 97 to 280 s each on 16 vCPUs (AMD EPYC, Intel Xeon).", "levels of the glass in our DFT code, once with HSE06 and twice with dielectric-dependent PBE0, 6 runs (99 atoms): 339 to 911 s each on 16 vCPUs (AMD EPYC, Intel Xeon).", "melt and quench of the insulator on the channel with PET-MAD, 10 runs (270 atoms): 706 to 2,338 s each on 16 vCPUs (AMD EPYC, Intel Xeon).", "r²SCAN relaxation of the stack in our DFT code, 10 runs (366 atoms): 215 to 580 s each on 16 vCPUs (AMD EPYC, Intel Xeon)."]}